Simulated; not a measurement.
{"subject": "MgZnO₂ with Sb on 3.12% of the Mg sites (6.6×10²⁰ cm⁻³)", "series": ["Dopants on 3.12% of the Mg sites of MgZnO₂ (6.6×10²⁰ cm⁻³)", "Sb on Mg in MgZnO₂"], "host": {"name": "MgZnO₂", "space_group": "Pmc2_1", "conventional_vectors_ang": {"a": [-3.265, 0.0, 0.0], "b": [0.0, 5.614, 0.0], "c": [0.0, 0.0, -5.153]}, "about": "Its lattice was relaxed beforehand in our DFT code, with r²SCAN. It's an ordered model of an alloy whose real crystals are usually disordered.", "conduction_edge_at": "Γ", "valence_edge_at": "Γ"}, "cell": {"about": "One neutral dopant in a periodic cell with the undoped lattice, so the dopants form an ordered array, all of them substitutional, with no pairs, clusters or compensating defects. It doesn't show whether so much can be dissolved, or how much of it would be active in a real sample. In particular, one neutral dopant can't form a negative DX centre by taking another's electron.", "formula": "Mg31Zn32O64Sb", "nearest_dopants_apart_ang": 12.2, "vectors_ang": [[6.529, 0.0, 10.305], [6.529, 0.0, -10.305], [6.529, 11.228, 0.0]]}, "structure": {"method": "r²SCAN in VASP 6.6.1 (our patched build), on a k-mesh of 3×3×3, through Γ, with our own optimiser. PBEsol first relaxed 6 starts with no symmetry in a cell of 64 atoms: the dopant on its site, with its neighbours moved out or in, with a bond broken in either of two ways, and shaken. r²SCAN then relaxed the lowest few there, each with the symmetry that it nearly had, and the best once more with no symmetry and a bond stretched. That search was repeated in a cell of 32 atoms, where free electrons cost more, and its best form, if new, was tried too. The lowest, and up to five others that might be lower at this concentration, were then relaxed in this cell. A form with less symmetry is taken only if it's lower by about 0.03 eV. In r²SCAN, a dopant whose valence differs from the replaced atom's began with a moment, and unless one is given lost it, or was lower without it. A hybrid's own relaxation, which wasn't run, might trap a carrier that this leaves free.", "known_error": "The search can miss a lower form for a dopant with two or more spare electrons. ", "site": "Mg site, beside 4 O", "point_group": "m", "keeps_the_site's_symmetry": true, "dopant's_move_ang": 0.2, "bonds_ang": ["O 2.033", "O 2.033", "O 2.033", "O 2.581"], "the_replaced_atom's_bonds_ang": ["O 1.957", "O 1.957", "O 1.967", "O 1.973"], "atoms_near_the_dopant_ang": ["Sb 0.000 0.000 0.000", "O 1.594 0.903 0.882", "O 0.000 -1.819 0.907", "O -1.594 0.903 0.882", "O 0.000 -0.058 -2.580", "Zn -1.693 0.945 -2.541", "Zn 1.693 0.945 -2.541", "Mg 0.000 -2.008 -2.608", "Zn 1.638 2.861 0.184", "Zn -1.638 2.861 0.184", "Mg 3.298 0.015 0.222", "Mg -3.299 0.015 0.222", "Zn -1.671 -2.858 0.166", "Zn 1.671 -2.858 0.166", "O 0.000 -0.028 3.448", "Mg 0.000 -1.903 2.907", "Zn 1.628 0.938 2.925", "Zn -1.628 0.938 2.925", "O 3.233 -0.013 -1.746", "O -3.233 -0.013 -1.745", "O -1.625 2.771 -1.783", "O 1.626 2.771 -1.783", "O 1.600 -2.796 -1.800", "O -1.600 -2.796 -1.800", "O -3.239 -1.857 0.779", "O 3.239 -1.857 0.779", "O 0.000 3.739 0.818"]}, "lattice_strain": {"method": "r²SCAN in VASP 6.6.1 (our patched build): the doped cell's stress, less the undoped cell's and corrected for the plane waves' cutoff and the forces left on its atoms, over the host's stiffness. This is the strain that would free the cell, to first order, averaged over the dopant's orientations. It includes the free carriers' own effect. The bands below are at the undoped lattice, and the gap's further change is the undoped host's under this strain, in r²SCAN.", "known_error": "Against measured lattices, for 17 dopants in Si, Ge, diamond, GaAs, GaSb and two oxides, the median error in the strain over the dopants' density was 0.25 Å³, or 9%, with every sign right, which passed our check. In those oxides, Nb's in SrTiO₃ was 1% too large, and Sn's in In₂O₃ 37% too small. It has no layered host.", "mean_linear_strain_percent": 0.315, "by_axis_percent": {"along a": 0.177, "along b": 0.129, "along c": 0.639}, "linear_strain_over_the_dopants'_density_ang3": 4.76, "gap's_further_change_eV": -0.036}, "bands": {"method": "Each method is a self-consistent run in VASP 6.6.1 (our patched build) on the structure above, with a Gaussian smearing of 0.08 eV and no spin–orbit coupling. Our own script unfolds its orbitals by projecting them on the host's Bloch states. A doped cell's band edge is where most of the weight of the host's edge state has gone, so the dopant's own states may lie in the gap beyond it. Where the dopant splits degenerate states, an edge or valley is the mean of those that fold onto one k-point of the cell. Changes are from the same cell with no dopant, and an edge's own shift is against the mean potential at the cores of the host's atoms beyond the dopant's neighbours. A share on an atom is that of the weight within all the atoms' spheres. Carriers count as free where over half of their orbital (or 35%, if that gives a whole number of them) lies on the host's few states nearest the edge, or nearly all on its nearest dozen, and the edge itself holds some. Two filled orbitals that share one such state evenly count as one. The plane waves reach 430 eV, with the PAW files Mg_GW, O_GW, Sb_GW and Zn_GW. The undoped host's Fermi surface for that many carriers comes from fine k-meshes of its primitive cell, in the same method, at 0 K, and gives the rigid bands' values. The unfolded band's shift and slope at one pair of k-points then give the values with the dopant, and those with the same carriers in a uniform background in its place. Those points lie away from the array's Bragg planes, on HSE06's surface for the nearest of 0.5, 1, 2 or 3 carriers in the cell. An ordered array also slows an orbital just by mixing in the host's states that it folds nearby, as a random alloy wouldn't. So the slope is divided by that which the same mixture of up to 14 of the nearest would have in the rigid bands. The Fermi level and the edges keep the array's repulsion between those states, except among nearly level ones, whose mean is taken. The optical mass is ne²/ε₀ωp², with ωp unscreened, so a measured plasma edge lies lower by about √ε∞. It has no enhancement by phonons. None of these functionals has the carriers' dynamical screening, which narrows a real doped crystal's gap, and only the hybrid has part of their exchange. The absorption edge is the lowest vertical transition that the carriers don't block, whether or not it's allowed, with no excitons or band tails. The band that holds no carriers is taken to shift as its edge does. The array folds host states near the conduction edge onto each other, and the dopant's self-consistent potential mixes them. The scattering potential is the root-mean-square matrix element between those that first become nearly level, about 0.78 eV from the edge and 0.56 Å⁻¹ apart, times the cell's volume. Where a second band is nearly level at the same wavevector, the mean includes the element with it too, which may be zero by symmetry. In the Born approximation the rate of scattering between them goes as its square. It isn't a mobility, and says nothing of scattering between other states. It's left out where the dopant mixes them strongly with further levels. Levels are from the doped cell's valence edge, and their ranges are over the k-points that were run. The dopant's own are the states with over a quarter of their weight on it, within the energies that were looked at.", "known_error": "The masses missed our check against measured plasma energies: for 10 pairs of host and dopant, HSE06's median error was 32%, and the meta-GGAs' 19 to 34%. In HSE06, Mo in In₂O₃ got no mass, and counts as a miss. P in Ge was within 1%, Sn in In₂O₃ about 10% too light, C in GaAs 45% too heavy, and Nb in SrTiO₃ 65% too light. Two labs' masses for Al in ZnO themselves differ by a factor of 1.8. The rise of the absorption edge, or of the Fermi level over the valence edge, missed our check: for 10 donors in oxides and GaN, HSE06's was always above the measured one, by a median of 0.24 eV, or 82%, and the meta-GGAs' by 0.23 to 0.29 eV. It had the right order in 39 of the 41 pairs of one lab's samples that differ by over 0.05 eV. The gap's narrowing by carriers missed our check: for Si in β-Ga₂O₃ and Zn in GaAs, HSE06 gave only about 12% of that inferred from measurements, and the meta-GGAs about 5%. Which of a dopant's carriers are bound, and its own levels, weren't checked against measurements, and one dopant in a cell can't be a mixture of charge states. Mo on 6.25% of In₂O₃'s In sites has no free electrons here in HSE06, though measured Mo-doped films have 2 to 5×10²⁰ cm⁻³. In our tests on F in ZnO and Al in Si, a cutoff of 620 eV with finer grids moved the meta-GGAs' change of gap, Fermi level and mass by at most 1%. For Al in 54 atoms of Si, a finer k-mesh moved HSE06's by 3%, 1% and under 1%. The array's shape matters. For 147 dopants in two shapes of cell, scaled to one concentration, r²SCAN's change of gap differed by a median of 0.012 eV (28% of it), and for one in ten by over 0.04 eV, or more than its own size. Between two shapes of cell, for 120 donors and acceptors in r²SCAN, the dopant's effect on the Fermi level differed by a median of 0.006 eV (2% of its depth), and for one in ten by over 0.04 eV (9%). Its effect on the mass differed by under 4% of the mass for nine in ten.", "r²SCAN, a meta-GGA": {"k_mesh": "3×3×3, through Γ", "spin": "It was run without spin.", "outcome": "Each dopant gives 1 free electron to the host's conduction band, or 6.6×10²⁰ cm⁻³.", "undoped_gap_eV": 2.659, "gap_change_eV": 0.148, "conduction_edge": {"shift_eV": 0.147, "weight_kept_percent": 88, "on_the_dopant_percent": 5.1, "split_between": [{"shift_eV": -2.022, "weight_percent": 9}, {"shift_eV": 0.147, "weight_percent": 88}]}, "valence_edge": {"shift_eV": -0.001, "weight_kept_percent": 91, "on_the_dopant_percent": 0.0, "split_between": [{"shift_eV": -0.259, "weight_percent": 13}, {"shift_eV": 0.012, "weight_percent": 49}, {"shift_eV": 0.056, "weight_percent": 31}]}, "free_electrons": {"with_the_dopant": {"fermi_level_above_the_conduction_edge_eV": 0.6, "fermi_level_above_the_valence_edge_eV": 3.407, "absorption_edge's_rise_eV": 0.754, "optical_mass_in_electron_masses": 0.514, "unscreened_plasma_energy_eV": 1.33}, "undoped_in_a_uniform_background": {"gap_change_eV": -0.014, "fermi_level_above_the_conduction_edge_eV": 0.754, "absorption_edge's_rise_eV": 0.745, "optical_mass_in_electron_masses": 0.438, "unscreened_plasma_energy_eV": 1.44}, "undoped_with_rigid_bands": {"fermi_level_above_the_conduction_edge_eV": 0.752, "absorption_edge's_rise_eV": 0.757, "optical_mass_in_electron_masses": 0.438, "optical_mass_by_axis": {"along a": 0.429, "along b": 0.448, "along c": 0.439}, "unscreened_plasma_energy_eV": 1.44, "states_at_the_fermi_level_per_eV_cm3": 1.6e+21}, "rigid_bands'_change_with_spin_orbit_coupling": {"fermi_level's_depth_eV": 0.0, "optical_mass_percent": 0}}, "band_at_the_fermi_surface": {"slope_over_the_undoped_band's": 0.85, "with_only_the_seven_nearest_put_down_to_the_array": 0.84, "with_the_array's_own_slowing": 0.76, "weight_kept_percent": 82, "on_the_dopant_percent": 6.6, "mostly_in_its_shell": "p", "on_the_replaced_atom_when_undoped_percent": 0.3}, "scattering_potential_for_electrons_eV_ang3": 230.0, "impurity_bands_in_the_gap": [{"mean_eV": 0.7, "range_eV": [0.64, 0.72], "filled_percent": 100, "on_the_dopant_percent": 23, "on_its_neighbours_percent": 56, "can_hold_electrons": 2}], "dopant's_own_levels": [{"shell": "p", "range_at_its_few_k_points_eV": [3.85, 4.73], "on_the_dopant_percent": 33}], "energies_looked_at_eV": [-1.2, 6.3], "notes": ["Its k-mesh is too coarse to give a wide band's mean level or filling, and may part one such band into several entries."]}, "TASK, a meta-GGA made for band gaps": {"k_mesh": "3×3×3, through Γ", "spin": "It was run without spin.", "outcome": "Each dopant gives 1 free electron to the host's conduction band, or 6.6×10²⁰ cm⁻³.", "undoped_gap_eV": 3.782, "gap_change_eV": 0.073, "conduction_edge": {"shift_eV": 0.077, "weight_kept_percent": 92, "on_the_dopant_percent": 3.5}, "valence_edge": {"shift_eV": 0.004, "weight_kept_percent": 91, "on_the_dopant_percent": 0.0, "split_between": [{"shift_eV": -0.258, "weight_percent": 14}, {"shift_eV": 0.014, "weight_percent": 57}, {"shift_eV": 0.092, "weight_percent": 22}]}, "free_electrons": {"with_the_dopant": {"fermi_level_above_the_conduction_edge_eV": 0.498, "fermi_level_above_the_valence_edge_eV": 4.353, "absorption_edge's_rise_eV": 0.576, "optical_mass_in_electron_masses": 0.645, "unscreened_plasma_energy_eV": 1.19}, "undoped_in_a_uniform_background": {"gap_change_eV": -0.048, "fermi_level_above_the_conduction_edge_eV": 0.691, "absorption_edge's_rise_eV": 0.648, "optical_mass_in_electron_masses": 0.456, "unscreened_plasma_energy_eV": 1.41}, "undoped_with_rigid_bands": {"fermi_level_above_the_conduction_edge_eV": 0.687, "absorption_edge's_rise_eV": 0.691, "optical_mass_in_electron_masses": 0.458, "optical_mass_by_axis": {"along a": 0.446, "along b": 0.473, "along c": 0.458}, "unscreened_plasma_energy_eV": 1.41, "states_at_the_fermi_level_per_eV_cm3": 1.6e+21}}, "band_at_the_fermi_surface": {"slope_over_the_undoped_band's": 0.71, "with_only_the_seven_nearest_put_down_to_the_array": 0.69, "with_the_array's_own_slowing": 0.6, "weight_kept_percent": 67, "on_the_dopant_percent": 16.0, "mostly_in_its_shell": "p", "on_the_replaced_atom_when_undoped_percent": 0.3}, "impurity_bands_in_the_gap": [{"mean_eV": 0.79, "range_eV": [0.75, 0.81], "filled_percent": 100, "on_the_dopant_percent": 23, "on_its_neighbours_percent": 58, "can_hold_electrons": 2}], "dopant's_own_levels": [{"shell": "p", "range_at_its_few_k_points_eV": [4.55, 4.77], "on_the_dopant_percent": 41}], "energies_looked_at_eV": [-1.2, 7.4], "notes": ["The mass with the dopant is rough, and may change much with the cell, since the band keeps only 67% of its weight at the sampled k-points.", "Its k-mesh is too coarse to give a wide band's mean level or filling, and may part one such band into several entries."]}, "LAK, a meta-GGA made for gaps and bonding": {"k_mesh": "3×3×3, through Γ", "spin": "It was run without spin.", "outcome": "Each dopant gives 1 free electron to the host's conduction band, or 6.6×10²⁰ cm⁻³.", "undoped_gap_eV": 2.854, "gap_change_eV": 0.15, "conduction_edge": {"shift_eV": 0.15, "weight_kept_percent": 89, "on_the_dopant_percent": 4.9, "split_between": [{"shift_eV": -2.172, "weight_percent": 9}, {"shift_eV": 0.15, "weight_percent": 89}]}, "valence_edge": {"shift_eV": 0.001, "weight_kept_percent": 91, "on_the_dopant_percent": 0.0, "split_between": [{"shift_eV": -0.266, "weight_percent": 12}, {"shift_eV": 0.018, "weight_percent": 52}, {"shift_eV": 0.065, "weight_percent": 27}]}, "free_electrons": {"with_the_dopant": {"fermi_level_above_the_conduction_edge_eV": 0.593, "fermi_level_above_the_valence_edge_eV": 3.597, "absorption_edge's_rise_eV": 0.746, "optical_mass_in_electron_masses": 0.515, "unscreened_plasma_energy_eV": 1.33}, "undoped_in_a_uniform_background": {"gap_change_eV": -0.004, "fermi_level_above_the_conduction_edge_eV": 0.741, "absorption_edge's_rise_eV": 0.74, "optical_mass_in_electron_masses": 0.44, "unscreened_plasma_energy_eV": 1.44}, "undoped_with_rigid_bands": {"fermi_level_above_the_conduction_edge_eV": 0.74, "absorption_edge's_rise_eV": 0.744, "optical_mass_in_electron_masses": 0.44, "optical_mass_by_axis": {"along a": 0.431, "along b": 0.449, "along c": 0.441}, "unscreened_plasma_energy_eV": 1.44, "states_at_the_fermi_level_per_eV_cm3": 1.6e+21}}, "band_at_the_fermi_surface": {"slope_over_the_undoped_band's": 0.85, "with_only_the_seven_nearest_put_down_to_the_array": 0.84, "with_the_array's_own_slowing": 0.77, "weight_kept_percent": 82, "on_the_dopant_percent": 6.7, "mostly_in_its_shell": "p", "on_the_replaced_atom_when_undoped_percent": 0.3}, "scattering_potential_for_electrons_eV_ang3": 230.0, "impurity_bands_in_the_gap": [{"mean_eV": 0.74, "range_eV": [0.68, 0.75], "filled_percent": 100, "on_the_dopant_percent": 24, "on_its_neighbours_percent": 56, "can_hold_electrons": 2}], "dopant's_own_levels": [{"shell": "p", "range_at_its_few_k_points_eV": [4.04, 4.95], "on_the_dopant_percent": 33}], "energies_looked_at_eV": [-1.2, 6.5], "notes": ["Its k-mesh is too coarse to give a wide band's mean level or filling, and may part one such band into several entries."]}, "no_result": {"HSE06": "It wasn't run in this cell."}, "agreement": "The methods agree on the number of free carriers. At the undoped lattice the gap widens in r²SCAN, TASK and LAK. Against the rigid bands', the optical mass rises in r²SCAN, TASK and LAK."}, "run_times": ["PBEsol relaxation of a doped cell in VASP, 12 runs (32 to 64 atoms): 147 to 1,343 s each on 8 vCPUs (AMD EPYC, Intel Xeon).", "r²SCAN relaxation of a doped cell in VASP, 12 runs (32 to 128 atoms): 1,299 to 9,975 s each on 32 vCPUs (AMD EPYC, Intel Xeon).", "r²SCAN relaxation of a doped cell in VASP, 2 runs (32 atoms): 723 to 4,189 s each on 16 vCPUs (AMD EPYC).", "r²SCAN bands of the doped cell in VASP (128 atoms): 1,538 s on 32 vCPUs (Intel Xeon).", "r²SCAN bands of the undoped cell in VASP (128 atoms): 1,549 s on 32 vCPUs (Intel Xeon).", "r²SCAN bands of the undoped cell with carriers in a uniform background in VASP (128 atoms): 1,183 s on 32 vCPUs (AMD EPYC).", "TASK bands of the doped cell in VASP (128 atoms): 1,809 s on 32 vCPUs (AMD EPYC).", "TASK bands of the undoped cell in VASP (128 atoms): 2,037 s on 32 vCPUs (AMD EPYC).", "TASK bands of the undoped cell with carriers in a uniform background in VASP (128 atoms): 1,619 s on 32 vCPUs (AMD EPYC).", "LAK bands of the doped cell in VASP (128 atoms): 1,749 s on 32 vCPUs (AMD EPYC).", "LAK bands of the undoped cell in VASP (128 atoms): 1,264 s on 32 vCPUs (AMD EPYC).", "LAK bands of the undoped cell with carriers in a uniform background in VASP (128 atoms): 1,695 s on 32 vCPUs (Intel Xeon).", "r²SCAN stress of the doped cell in VASP (128 atoms): 2,585 s on 32 vCPUs (Intel Xeon).", "r²SCAN stress of the undoped cell in VASP (128 atoms): 3,729 s on 32 vCPUs (AMD EPYC)."]}